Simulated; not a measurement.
{"material": "amorphous SiO₂/largely crystalline HfO₂ with an oxide layer of 75% Ga and 25% Ge", "family": "dipole layers between amorphous silica and largely crystalline hafnia", "design": {"dopant": "Ge", "codopant": "Ga", "share": 75}, "added_cations_1e14_per_cm2": {"Ga": 5.44, "Ge": 1.81}, "method": "Learned potentials made this structure. NEP89 quenched the two films, and PET-MAD relaxed them, and then, with every mass set to 25 u, melted the middle of the stack at 5000 K, held it at 3200 K for 4.5 ps, cooled it to 1400 K in 9 ps and then to 100 K, and relaxed it. r²SCAN at 500 eV (PAW, Γ point, dipole correction) then relaxed it for up to 12 steps, towards 0.12 eV/Å. Atoms tagged 0 stayed where the potentials put them, and those tagged 2 moved as one body. The undoped stacks' and crystalline oxides' values were calculated beforehand in the DFT code, with the same PAW files. A threshold shift is the vacuum step of a blank, which is the same stack with a layer of HfO₂, less this stack's.", "check_against_measurements": "This method missed its check: for six elements, differences between mean shifts were 0.32 V off, where 0.25 was allowed and predicting no change gives 0.44. That supports a large change's direction, and not its size. The other quantities are unchecked. No measured shift was compared for Ga. No measured shift was compared for Ge.", "limits": "There is no silicon channel, gate metal or fixed charge, and the layer was put at the interface by hand. The potentials have no explicit long-range electrostatics. PET-MAD's energies favour large dipoles more than r²SCAN's do, so it probably exaggerates differences between layers. The slab's free faces can set its gap. The melt's height is fixed by an assumed volume for each oxide, which the added thickness mostly repeats.", "note": "This is one small glass. Its step scatters from glass to glass by 0.6 to 1.2 V, depending on the layer, so only the mean of many is a prediction. A state's shares are as the DFT code divides it among the atoms, and another division would give other shares.", "zero_of_the_shifts": "The blank only adds HfO₂ to HfO₂, which should shift nothing, yet its vacuum step lies 0.26 ± 0.05 V from that of the stack with no layer, for an unknown cause. So the zero of these shifts is unsure by about that much, and those from the blank were mostly more negative than the measured ones.", "threshold_shift_of_all_cells_V": {"mean": 0.175, "standard_error": 0.072, "cells": 128, "mean_from_the_stack_with_no_layer": 0.44}, "r2SCAN": {"vacuum_step_hafnia_less_silica_eV": -2.289, "slab_gap_eV": 3.902, "highest_filled_state_shares": {"O": 0.96, "Si": 0.01, "Hf": 0.01, "Ga": 0.01, "Ge": 0.01}, "lowest_empty_state_shares": {"O": 0.4, "Si": 0.0, "Hf": 0.6, "Ga": 0.0, "Ge": 0.0}, "threshold_shift_V": 0.867, "largest_force_left_eV_per_angstrom": 0.117, "dopants": {"Ga": {"effective_coordination_number": 3.81, "oxygen_bond_angstrom": 1.859, "share_of_its_oxygens_on_Si": 0.42, "share_of_its_oxygens_on_Hf": 0.47}, "Ge": {"effective_coordination_number": 4.0, "oxygen_bond_angstrom": 1.736, "share_of_its_oxygens_on_Si": 0.57, "share_of_its_oxygens_on_Hf": 0.14}}, "Si_O_Si_bridges": 41, "oxygens_on_one_Si": 14, "O_O_bonds": 0}, "structure_from_the_learned_potentials": {"cell_angstrom": [10.5, 10.5, 29.0], "elements": "O O Si O O O O O O Si Si O Si Si Si O O O Si O O O Si O O O Si Si O O Si O O O Si O Si O O Si O O O O O Si O Si O Si Si O O Si Si Si O O O O O Si O O O O Si Si O O O O Hf Hf O Hf O O Hf O Hf O O Hf Hf O Hf O Hf O O O O O O Hf O O O O O Hf O Hf O O Hf Hf O O Hf O O O O O O O O O Hf O O O O Hf O O Hf Hf Hf O O Hf O Hf Hf O O O O O Hf O O O O Ga Ga O Ga O O O O O O Ge Ga O Ga Ge O O Ga", "tags": "100001000111110101000100000111101001000111011101100111001001000100101010111212121111222121222211111122111121212122212122121122121111222222221122111111111111111111111", "positions_angstrom": [[5.07, 4.356, 10.224], [2.27, 1.735, 8.504], [4.449, 5.534, 6.306], [8.019, 7.15, 5.313], [8.524, 3.012, 6.538], [9.446, 4.879, 11.09], [5.318, 6.712, 5.565], [0.569, 9.319, 8.754], [6.514, 10.289, 7.804], [2.99, 0.75, 9.664], [2.53, 4.026, 16.081], [5.837, 9.129, 9.889], [1.513, 3.346, 11.613], [3.043, 9.75, 12.244], [6.81, 8.898, 8.621], [0.987, 3.139, 13.104], [5.598, 1.404, 5.941], [8.336, 9.012, 9.22], [6.651, 0.181, 6.206], [6.735, 7.722, 7.511], [9.37, 0.597, 7.957], [4.625, 9.975, 12.037], [8.494, 4.187, 7.651], [1.124, 5.967, 8.429], [9.398, 8.479, 7.004], [2.342, 7.92, 7.282], [1.857, 1.486, 6.916], [9.512, 3.448, 10.326], [4.545, 1.08, 10.001], [3.72, 3.199, 15.329], [7.148, 2.145, 11.995], [7.057, 4.287, 8.351], [3.981, 5.252, 12.36], [2.818, 5.676, 6.212], [5.484, 4.293, 8.696], [1.594, 4.811, 10.894], [4.62, 2.615, 6.438], [8.17, 0.663, 5.769], [8.886, 5.684, 7.234], [6.48, 8.941, 15.182], [1.307, 0.668, 18.04], [5.746, 3.014, 12.267], [1.88, 10.378, 6.684], [5.523, 7.142, 11.579], [0.373, 2.611, 10.69], [1.604, 6.156, 10.007], [4.791, 5.529, 7.901], [3.96, 6.755, 11.663], [6.934, 8.67, 13.635], [1.972, 9.331, 7.917], [1.638, 6.504, 6.962], [8.144, 2.751, 10.853], [2.299, 0.168, 11.092], [4.479, 3.837, 11.643], [9.27, 1.555, 6.634], [6.573, 7.714, 5.892], [0.518, 7.15, 10.705], [0.367, 1.914, 6.357], [4.869, 4.063, 5.706], [6.772, 0.712, 11.325], [4.868, 2.918, 8.04], [9.285, 6.987, 6.352], [3.149, 9.836, 8.909], [8.33, 7.353, 11.575], [9.59, 3.572, 8.679], [6.321, 9.27, 5.419], [5.483, 10.468, 10.759], [9.541, 9.507, 8.26], [2.497, 10.03, 13.725], [3.066, 2.214, 6.119], [3.129, 6.733, 10.242], [0.346, 6.641, 5.961], [4.995, 4.186, 19.612], [6.421, 6.904, 18.065], [10.105, 0.472, 20.083], [3.125, 0.697, 22.149], [6.57, 0.458, 20.061], [8.375, 9.789, 21.671], [5.041, 9.718, 19.423], [6.623, 7.384, 23.684], [8.44, 4.527, 19.487], [9.8, 8.714, 18.982], [1.874, 3.04, 17.282], [8.033, 5.813, 15.44], [10.124, 5.945, 22.161], [3.121, 4.571, 23.634], [8.378, 3.28, 23.257], [6.453, 5.112, 16.445], [4.876, 8.532, 23.255], [6.892, 8.59, 19.13], [1.376, 7.061, 21.868], [4.873, 1.816, 21.864], [4.875, 7.063, 21.866], [3.122, 9.821, 23.617], [10.367, 3.144, 19.445], [8.318, 9.996, 19.552], [4.792, 3.018, 17.895], [9.901, 6.771, 16.166], [7.282, 10.268, 15.6], [4.546, 8.08, 18.326], [10.123, 7.383, 23.683], [3.125, 5.944, 22.161], [3.092, 0.186, 19.935], [1.452, 4.32, 19.609], [6.625, 2.342, 16.132], [8.363, 6.135, 18.139], [6.624, 5.947, 22.158], [3.209, 1.656, 18.298], [10.128, 2.13, 23.677], [3.114, 2.912, 11.529], [8.375, 8.535, 23.255], [4.9, 5.653, 18.35], [8.38, 4.539, 21.678], [1.379, 1.815, 21.859], [1.37, 9.786, 21.67], [3.334, 5.326, 16.561], [6.627, 9.827, 23.627], [10.152, 5.744, 20.002], [4.88, 9.788, 21.671], [10.129, 4.573, 23.635], [1.171, 9.782, 19.502], [3.125, 2.127, 23.684], [6.694, 5.675, 20.024], [6.994, 7.723, 16.224], [4.87, 4.537, 21.678], [4.874, 3.28, 23.259], [3.033, 5.743, 19.986], [6.625, 4.574, 23.629], [3.101, 6.641, 18.058], [10.112, 2.002, 17.735], [10.276, 6.935, 18.165], [3.111, 3.062, 19.782], [8.373, 7.064, 21.866], [10.127, 0.696, 22.151], [6.625, 2.133, 23.68], [1.375, 8.53, 23.255], [6.625, 0.698, 22.152], [3.127, 7.381, 23.687], [10.124, 9.825, 23.626], [8.376, 1.815, 21.864], [4.86, 8.889, 15.282], [1.674, 8.069, 18.58], [1.377, 3.279, 23.257], [1.375, 4.535, 21.675], [8.411, 0.892, 18.056], [8.629, 3.448, 17.753], [1.254, 5.565, 18.032], [10.386, 3.28, 14.504], [5.287, 3.704, 16.167], [7.936, 1.933, 13.375], [0.795, 6.417, 14.965], [1.199, 4.546, 15.272], [4.697, 0.406, 17.938], [10.353, 6.485, 13.415], [2.155, 7.496, 15.564], [9.769, 1.879, 15.679], [3.148, 7.976, 12.497], [9.809, 6.449, 11.77], [7.062, 2.264, 17.915], [6.791, 3.166, 19.528], [7.882, 1.407, 15.094], [6.932, 7.261, 12.613], [8.967, 4.297, 14.803], [7.074, 5.96, 13.734], [3.209, 8.624, 14.651]]}, "structure_after_r2SCAN": {"cell_angstrom": [10.5, 10.5, 29.0], "elements": "O O Si O O O O O O Si Si O Si Si Si O O O Si O O O Si O O O Si Si O O Si O O O Si O Si O O Si O O O O O Si O Si O Si Si O O Si Si Si O O O O O Si O O O O Si Si O O O O Hf Hf O Hf O O Hf O Hf O O Hf Hf O Hf O Hf O O O O O O Hf O O O O O Hf O Hf O O Hf Hf O O Hf O O O O O O O O O Hf O O O O Hf O O Hf Hf Hf O O Hf O Hf Hf O O O O O Hf O O O O Ga Ga O Ga O O O O O O Ge Ga O Ga Ge O O Ga", "tags": "100001000111110101000100000111101001000111011101100111001001000100101010111212121111222121222211111122111121212122212122121122121111222222221122111111111111111111111", "positions_angstrom": [[5.035, 4.378, 10.215], [2.27, 1.735, 8.504], [4.449, 5.534, 6.306], [8.019, 7.15, 5.313], [8.524, 3.012, 6.538], [9.355, 4.817, 11.167], [5.318, 6.712, 5.565], [0.569, 9.319, 8.754], [6.514, 10.289, 7.804], [2.982, 0.756, 9.645], [2.36, 4.136, 15.775], [5.842, 9.133, 9.895], [1.445, 3.329, 11.576], [2.943, 9.783, 12.193], [6.81, 8.898, 8.621], [0.939, 3.066, 13.067], [5.598, 1.404, 5.941], [8.333, 9.019, 9.216], [6.651, 0.181, 6.206], [6.735, 7.722, 7.511], [9.37, 0.597, 7.957], [4.529, 9.946, 11.998], [8.494, 4.187, 7.651], [1.124, 5.967, 8.429], [9.398, 8.479, 7.004], [2.342, 7.92, 7.282], [1.857, 1.486, 6.916], [9.438, 3.433, 10.309], [4.531, 1.084, 10.005], [3.526, 3.247, 15.06], [7.085, 2.186, 11.912], [7.057, 4.287, 8.351], [3.9, 5.252, 12.346], [2.818, 5.676, 6.212], [5.484, 4.293, 8.696], [1.49, 4.822, 10.91], [4.62, 2.615, 6.438], [8.17, 0.663, 5.769], [8.886, 5.684, 7.234], [6.375, 9.055, 14.962], [1.107, 0.846, 17.743], [5.676, 3.02, 12.241], [1.88, 10.378, 6.684], [5.388, 7.17, 11.514], [0.293, 2.593, 10.677], [1.518, 6.155, 10.002], [4.791, 5.529, 7.901], [3.852, 6.757, 11.656], [6.864, 8.782, 13.426], [1.972, 9.331, 7.917], [1.638, 6.504, 6.962], [8.023, 2.748, 10.706], [2.229, 0.208, 11.045], [4.414, 3.847, 11.612], [9.27, 1.555, 6.634], [6.573, 7.714, 5.892], [0.377, 7.134, 10.603], [0.367, 1.914, 6.357], [4.869, 4.063, 5.706], [6.711, 0.7, 11.383], [4.868, 2.918, 8.04], [9.285, 6.987, 6.352], [3.149, 9.836, 8.909], [8.168, 7.297, 11.391], [9.59, 3.572, 8.679], [6.321, 9.27, 5.419], [5.445, 10.456, 10.763], [9.541, 9.507, 8.26], [2.364, 10.073, 13.654], [3.066, 2.214, 6.119], [3.023, 6.75, 10.25], [0.346, 6.641, 5.961], [4.742, 4.408, 19.306], [6.207, 7.087, 17.83], [9.872, 0.719, 19.734], [2.895, 0.892, 21.835], [6.33, 0.667, 19.756], [8.145, 9.983, 21.356], [4.803, 9.915, 19.11], [6.394, 7.578, 23.37], [8.234, 4.704, 19.182], [9.583, 8.947, 18.68], [1.68, 3.23, 17.018], [7.902, 5.926, 15.36], [9.895, 6.139, 21.846], [2.891, 4.765, 23.32], [8.148, 3.474, 22.943], [6.25, 5.251, 16.281], [4.646, 8.726, 22.94], [6.652, 8.78, 18.884], [1.146, 7.255, 21.554], [4.644, 2.01, 21.55], [4.646, 7.257, 21.552], [2.893, 10.015, 23.303], [10.14, 3.385, 19.189], [8.068, 10.184, 19.251], [4.604, 3.198, 17.625], [9.741, 6.976, 15.963], [7.104, 10.416, 15.382], [4.315, 8.3, 17.998], [9.894, 7.577, 23.369], [2.895, 6.138, 21.846], [2.877, 0.387, 19.63], [1.27, 4.531, 19.285], [6.423, 2.52, 15.852], [8.168, 6.296, 17.839], [6.394, 6.142, 21.844], [2.994, 1.844, 17.985], [9.899, 2.325, 23.363], [3.05, 2.926, 11.463], [8.145, 8.729, 22.941], [4.642, 5.898, 18.083], [8.15, 4.734, 21.364], [1.149, 2.009, 21.544], [1.141, 9.981, 21.356], [3.237, 5.393, 16.252], [6.397, 10.021, 23.312], [9.944, 5.962, 19.705], [4.65, 9.982, 21.357], [9.9, 4.767, 23.321], [0.949, 9.976, 19.198], [2.895, 2.322, 23.37], [6.476, 5.89, 19.714], [6.899, 7.871, 16.018], [4.641, 4.731, 21.364], [4.644, 3.474, 22.945], [2.806, 5.927, 19.682], [6.396, 4.768, 23.314], [2.88, 6.866, 17.623], [9.874, 2.131, 17.575], [10.085, 7.145, 17.94], [2.89, 3.241, 19.482], [8.144, 7.258, 21.552], [9.897, 0.89, 21.837], [6.395, 2.328, 23.366], [1.145, 8.725, 22.941], [6.395, 0.892, 21.838], [2.898, 7.575, 23.372], [9.894, 10.019, 23.312], [8.146, 2.009, 21.55], [4.761, 8.936, 15.075], [1.458, 8.247, 18.351], [1.148, 3.474, 22.942], [1.145, 4.73, 21.361], [8.128, 1.079, 17.778], [8.408, 3.614, 17.482], [1.068, 5.771, 17.703], [10.194, 3.351, 14.306], [5.067, 3.887, 15.883], [7.977, 2.098, 13.245], [0.638, 6.544, 14.829], [1.051, 4.712, 14.992], [4.481, 0.596, 17.622], [10.236, 6.727, 13.28], [2.039, 7.592, 15.554], [9.592, 1.996, 15.528], [3.035, 7.976, 12.51], [9.671, 6.464, 11.674], [6.798, 2.474, 17.646], [6.564, 3.391, 19.256], [7.743, 1.544, 14.943], [6.824, 7.322, 12.487], [8.872, 4.47, 14.643], [6.929, 6.075, 13.662], [3.099, 8.652, 14.528]]}, "run_times": ["melt and quench of 2 cells with the learned potential PET-MAD, 64 runs (165 atoms): 2,608 to 5,691 s each on 4 vCPUs (AMD EPYC, Intel Xeon).", "r²SCAN relaxation, 128 runs (165 atoms): 103 to 816 s each on 16 vCPUs (AMD EPYC, Intel Xeon).", "HSE06 single point, 4 runs (165 atoms): 396 to 759 s each on 16 vCPUs (AMD EPYC)."]}